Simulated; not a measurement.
{"formula": "Ca2YIn3", "space_group": "P4/mmm", "property": "plasma frequency and Fermi velocity", "method": {"name": "r²SCAN", "program": "The DFT code and BoltzTraP2 26.3.1", "known_error": "In our tests on 28 metals, its plasma frequencies missed the measured ones by 13% in the median and were mostly too high, most of all in the magnets Fe and FeSn, at 1.7 and 2.6 times the measured."}, "notes": ["BoltzTraP2 interpolated the bands from 315 irreducible k-points. The sums over the Fermi surface are at 300 K, without spin–orbit coupling. The plasma frequency is Drude's, unscreened. All electrons are taken to have one mean free path λ, which isn't calculated. Correlations that make electrons heavier are left out."], "structure": {"cell": {"a": 3.806, "c": 11.444}, "sites": [["Ca", "2g", 0, 0, 0.3315], ["Y", "1a", 0, 0, 0], ["In", "1d", 0.5, 0.5, 0.5], ["In", "2h", 0.5, 0.5, 0.1596]], "relaxed_in": "r²SCAN", "starting_structure": "a calculated one from the Alexandria database"}, "values": {"plasma_frequency_eV": 4.58, "rms_fermi_velocity_1e5_m_per_s": 7.6, "resistivity_times_mean_free_path_1e-16_ohm_m2": 19.1, "lowest_plasma_frequency_eV": 3.91, "highest_plasma_frequency_eV": 4.88, "resistivity_times_mean_free_path_along_best_axis_1e-16_ohm_m2": 16.8, "resistivity_times_mean_free_path_along_worst_axis_1e-16_ohm_m2": 26.5}, "ground_state": {"method": "r²SCAN", "program": "dft", "energy_above_hull_meV_per_atom": 7, "magnetic_order": "none"}, "notes_on_the_results": {"notes": ["The plasma frequency is 4.88 eV in the ab plane and 3.91 along c, with a root mean square of 4.58. On their own k-mesh, these sums have 0.38 states per eV and atom at the Fermi level.", "The resistivity times λ is 16.8 × 10⁻¹⁶ Ω m² in the ab plane and 26.5 along c, with a harmonic mean of 19.1."]}, "run_times": {"this_property": ["r²SCAN single point with band energies, 2 runs (6 atoms, 256 k-points): 12 s (bands at 56 k-points) and 20 s (bands at 126 k-points) on 4 vCPUs (AMD EPYC).", "r²SCAN single point with band energies, 3 runs (6 atoms, 256 k-points): from 8 s (bands at 315 k-points) to 14 s (bands at 320 k-points) on 16 vCPUs (AMD EPYC), summing to 35 s.", "BoltzTraP2, band interpolation and Boltzmann transport, 3 runs (6 atoms, 8 bands): from 14 s (56 irreducible k-points) to 22 s (315 irreducible k-points) on 4 vCPUs, summing to 50 s.", "Together these used 15 vCPU-minutes."]}}